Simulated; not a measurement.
{"formula": "KLi2Bi3S6", "space_group": "C2/m", "property": "relaxed structure and formation energy", "method": {"name": "r²SCAN", "program": "dft", "known_error": "On compounds other than oxides and halides in our tests, it missed measured formation enthalpies by 0.06 eV per atom and volumes by 1.6% on average. Its competing phases and elements may have used any of our builds. Put on one zero, their energies agreed within 0.13 meV per atom in nine of ten, but about one magnetic run in fifty ended in another state."}, "notes": ["A learned potential took the relaxation's first steps, and DFT finished it. No distortion of lower symmetry was looked for, except any that an order of spins or orbitals brings, so the crystal may be unstable against one.", "The values with spin–orbit coupling rest on a further run, with no atom moved. All the others leave it out. In our tests on four compounds of Pb, formation energies lay 0.12 eV per atom below measured enthalpies on average without the coupling, and 0.03 below with it.", "The hull is built from a list of measured and predicted phases of these elements, in the same method. Most of those were relaxed by a learned potential and then loosely by DFT, which in a few left the potential's cell as it was.", "Without spin–orbit coupling, which lowers free atoms of Tl, Pb, Bi and Po, the cohesive energy is too high.", "A label such as Bi1 counts that element's sites, in the structure's order.", "The formation energy is relative to bcc K, bcc Li, rhombohedral Bi and orthorhombic S₈.", "Our list of phases has no other structure of this formula, so none was compared.", "Without spin–orbit coupling, the gap in r²SCAN of a compound of Pb, Bi or Po can be far wider than the real one, as it is in PbTe and Bi₂Te₃.", "With spin–orbit coupling a gap in r²SCAN is usually too narrow, so it needn't be nearer the real one than the gap without."], "values": {"formation_energy_eV_per_atom": -0.848, "energy_above_hull_meV_per_atom": 28, "cohesive_energy_eV_per_atom": 3.23, "band_gap_eV": 1.6, "gap_is_direct": false, "least_direct_gap_eV": 1.82, "density_g_per_cm3": 4.98, "volume_Å3_per_atom": 24.23, "magnetic_order": "none", "formation_energy_with_spin_orbit_eV_per_atom": -0.763, "band_gap_with_spin_orbit_eV": 1.05, "least_direct_gap_with_spin_orbit_eV": 1.28, "dimensions_of_bonding": 3, "is_polar": false, "nearest_neighbours_Å": {"Li–S": 2.56, "Bi–S": 2.62, "K–S": 3.03}, "neighbours": {"K": "6 S (2 at 3.03 and 4 at 3.09 Å) [KS₆ octahedron, angles 82 to 98°]", "Li": "4 S (1 at 2.56, 2 at 2.61 and 1 at 2.83 Å) [LiS₄, with angles of 88, 102 and 165°; 2 more S at 3.40 Å]", "Bi1": "6 S (4 at 2.80 and 2 at 2.90 Å) [BiS₆ octahedron]", "Bi2": "6 S at 2.62 to 3.12 Å", "S1": "3 Bi (2 at 2.74 and 1 at 2.90 Å) and 1 Li at 2.83 Å", "S2": "2 Li at 2.61 Å, 3 Bi (1 at 2.62 and 2 at 3.05 Å) and 1 K at 3.03 Å", "S3": "1 Li at 2.56 Å, 3 Bi (2 at 2.80 and 1 at 3.12 Å) and 2 K at 3.09 Å"}, "shortest_distances_of_other_pairs_Å": {"Li–Bi": 3.86, "K–Li": 3.89}, "lowest_mixture_of_other_formulas": [{"formula": "LiBiS2", "space_group": "R-3m", "share_of_atoms": 0.667, "formation_energy_eV_per_atom": -0.849, "structure_is_from": "the Materials Project"}, {"formula": "KBiS2", "space_group": "R-3m", "share_of_atoms": 0.333, "formation_energy_eV_per_atom": -0.932, "structure_is_from": "the Materials Project"}], "energy_above_that_mixture_meV_per_atom": 28}, "structure": {"cell": {"a": 17.369, "b": 4.048, "c": 8.467, "beta": 102.37}, "sites": [["K", "2a", 0, 0, 0], ["Li", "4i", 0.3362, 0, 0.712], ["Bi", "2c", 0, 0, 0.5], ["Bi", "4i", 0.3325, 0, 0.1711], ["S", "4i", 0.1697, 0, 0.6124], ["S", "4i", 0.178, 0, 0.102], ["S", "4i", 0.4844, 0, 0.7198]], "relaxed_in": "r²SCAN", "before_relaxation": {"source": "a calculated one from the Alexandria database", "space_group": "C2/m", "cell": {"a": 17.434, "b": 4.068, "c": 8.578, "beta": 102.84}, "sites": [["K", "2a", 0, 0, 0], ["Li", "4i", 0.3357, 0, 0.7189], ["Bi", "2c", 0, 0, 0.5], ["Bi", "4i", 0.3336, 0, 0.1704], ["S", "4i", 0.1698, 0, 0.6153], ["S", "4i", 0.1774, 0, 0.0995], ["S", "4i", 0.4846, 0, 0.7188]]}}, "notes_on_the_results": {"notes": ["Through its 4 S, Li shares edges with 3 Bi, and corners with 2 Li (Li–S–Li 102°) and 6 Bi. Through its 6 S, Bi1 shares edges with 6 Bi, and corners with 6 Li. Through its 6 S, Bi2 shares edges with 3 Li and 6 Bi, and corners with 3 Li. That count leaves out K.", "No moments survive from a start with parallel spins.", "The band gap is indirect, from a point near k = (0, 0.23, 0) to the zone-boundary point k = (1, 0, −0.5). The least direct gap lies at the zone-boundary point k = (1, 0, −0.5). Here k is in the reciprocal axes of the conventional cell."]}, "run_times": {"relaxation_and_ground_state": ["The learned potential PET-MAD, first guess at the structure, which DFT may not use (12 atoms): 10 s on 4 vCPUs (AMD EPYC).", "r²SCAN single point, 3 runs (12 atoms): from 9 s (25 k-points) to 17 s (162 k-points) on 4 vCPUs (Intel Xeon), summing to 43 s.", "r²SCAN relaxation (12 atoms, 36 k-points, 8 steps): 19 s on 4 vCPUs (Intel Xeon).", "r²SCAN single point with band energies (12 atoms, 36 k-points, bands at 86 k-points): 18 s on 16 vCPUs (Intel Xeon).", "r²SCAN single point with band energies, 2 runs (12 atoms, 36 k-points): 16 s (bands at 15 k-points) and 26 s (bands at 39 k-points) on 4 vCPUs (Intel Xeon).", "r²SCAN+SOC single point with band energies, 2 runs (12 atoms, 25 k-points): 4 s (bands at 12 k-points) and 6 s (with a search for the band edges over many further k-points) on 16 vCPUs (AMD EPYC).", "Together these used 15 vCPU-minutes."]}}